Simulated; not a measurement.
{"formula": "Ba3ZnON2", "space_group": "P4/mmm", "property": "infrared spectrum", "method": {"name": "r²SCAN, from the harmonic vibrations at Γ and the Born charges", "program": "dft", "known_error": "In our tests of r²SCAN on 200 measured infrared and Raman lines of 41 crystals, half of the frequencies were within 1.6% and nine in ten within 7%, soft ones worst, but no intensity was compared with a measurement."}, "notes": ["By symmetry, the optical modes are 2A1g + 2Eg, seen in Raman spectra alone; and 4A2u + 4Eu, seen in infrared spectra alone.", "The lines are at their harmonic, transverse frequencies. Stability away from Γ wasn't calculated. Intensities are areas, averaged over directions and for a mole of the formula as it's written. A relative one has the largest as 100, and is null where symmetry forbids the line. Brackets give the direction of the field that is absorbed. Only the main shares of the kinetic energy are given. A line with no motion named may still stretch bonds."], "structure": {"cell": {"a": 4.107, "c": 9.167}, "sites": [["Ba", "1a", 0, 0, 0], ["Ba", "2h", 0.5, 0.5, 0.2818], ["Zn", "1b", 0, 0, 0.5], ["O", "1c", 0.5, 0.5, 0], ["N", "2g", 0, 0, 0.3011]], "relaxed_in": "r²SCAN", "starting_structure": "a calculated one from the Materials Project"}, "values": {"infrared_active_lines": 8, "strongest_line_cm-1": 650, "its_intensity_km_per_mol": 1730, "total_intensity_km_per_mol": 6595, "highest_polar_longitudinal_frequency_cm-1": 719, "lines": [{"frequency_cm-1": 53, "symmetry": "Eu (⊥ c)", "relative_intensity": 35, "raman_active": false, "kinetic_energy": "Ba 62%, O 29%"}, {"frequency_cm-1": 63, "symmetry": "Eg", "relative_intensity": null, "raman_active": true, "kinetic_energy": "Ba 93%"}, {"frequency_cm-1": 79, "symmetry": "A2u (∥ c)", "relative_intensity": 44, "raman_active": false, "kinetic_energy": "Zn 50%, N 26%, Ba 24%", "motion": "shifts ZnN₂ groups"}, {"frequency_cm-1": 86, "symmetry": "Eu (⊥ c)", "relative_intensity": 4, "raman_active": false, "kinetic_energy": "O 64%, Zn 18%"}, {"frequency_cm-1": 110, "symmetry": "Eu (⊥ c)", "relative_intensity": 49, "raman_active": false, "kinetic_energy": "Ba 46%, Zn 36%"}, {"frequency_cm-1": 124, "symmetry": "Eg", "relative_intensity": null, "raman_active": true, "kinetic_energy": "N 93%", "motion": "turns ZnN₂ groups"}, {"frequency_cm-1": 129, "symmetry": "A2u (∥ c)", "relative_intensity": 0, "raman_active": false, "kinetic_energy": "Ba 94%"}, {"frequency_cm-1": 131, "symmetry": "A1g", "relative_intensity": null, "raman_active": true, "kinetic_energy": "Ba 100%"}, {"frequency_cm-1": 237, "symmetry": "Eu (⊥ c)", "relative_intensity": 73, "raman_active": false, "kinetic_energy": "N 73%, Zn 27%", "motion": "bends ZnN₂ groups"}, {"frequency_cm-1": 323, "symmetry": "A2u (∥ c)", "relative_intensity": 76, "raman_active": false, "kinetic_energy": "O 96%"}, {"frequency_cm-1": 648, "symmetry": "A1g", "relative_intensity": null, "raman_active": true, "kinetic_energy": "N 100%", "motion": "stretches Zn–N symmetrically"}, {"frequency_cm-1": 650, "symmetry": "A2u (∥ c)", "relative_intensity": 100, "raman_active": false, "kinetic_energy": "N 67%, Zn 31%", "motion": "stretches Zn–N antisymmetrically"}]}, "ground_state": {"method": "r²SCAN", "program": "dft", "energy_above_hull_meV_per_atom": 9, "magnetic_order": "none"}, "notes_on_the_results": {"notes": ["The Born charges, as means over directions and each element's atoms, are 2.92 for Ba, 0.37 for Zn, −2.85 for O and −3.13 for N.", "The remaining notes are on the crystal's structure and ground state.", "At its size, the gap in r²SCAN is typically 20 to 40% too narrow, by our tests, and can be under half the real one."]}, "run_times": {"this_property": ["r²SCAN DFPT Γ-point phonons, permittivity and Born charges with their ground state (7 atoms, 256 k-points, further k-points of its own for the field's response): 50 s on 16 vCPUs (AMD EPYC).", "r²SCAN DFPT Γ-point phonons with their ground state (7 atoms, 968 k-points): 51 s on 16 vCPUs (AMD EPYC).", "Together these used 27 vCPU-minutes."]}}